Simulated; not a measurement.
{"formula": "KMnO4", "space_group": "Pnma", "property": "Bader charges", "method": {"name": "r²SCAN, with Bader's analysis of the density", "program": "our DFT code", "known_error": "In our tests on over 100 crystals, our DFT code's and VASP's mean charges of an element differed by 0.01 e in the median, and by about 0.3 e at most, in perchlorates, where our DFT code's match a calculation with all the electrons."}, "notes": ["A Bader charge is not an oxidation state: in a salt it's usually smaller, and in an alloy it also counts how the atoms share the space.", "Our own script averages the atoms' charges, and gives any maximum of the density on a bond between two like atoms of a non-metal or metalloid to those atoms.", "The remaining notes are on the crystal's structure and ground state.", "The gap in r²SCAN is typically 20 to 30% too narrow, by our tests."], "values": {"mean_charges_e": {"K": 0.91, "Mn": 2.07, "O": -0.75}, "mean_basin_volumes_Å3": {"K": 19.1, "Mn": 7.0, "O": 17.0}}, "structure": {"cell": {"a": 9.041, "b": 5.645, "c": 7.362}, "sites": [["K", "4c", 0.1817, 0.25, 0.1571], ["Mn", "4c", 0.0625, 0.25, 0.6925], ["O", "4c", 0.1869, 0.25, 0.5394], ["O", "4c", 0.4025, 0.25, 0.8973], ["O", "8d", 0.081, 0.0192, 0.8164]], "relaxed_in": "r²SCAN", "starting_structure": "a measured one from the Crystallography Open Database"}, "ground_state": {"method": "r²SCAN", "program": "our DFT code", "energy_above_hull_meV_per_atom": 25, "magnetic_order": "none"}, "run_times": {"this_property": ["Our DFT code, r²SCAN single point with Bader charges (24 atoms, 96 k-points): 37 s on 4 vCPUs (AMD EPYC)."]}}